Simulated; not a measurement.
{"formula": "La4Ni3Ga", "space_group": "Pmm2", "property": "orbital make-up of the electronic states", "method": {"name": "r²SCAN, with Löwdin's projections of the states", "program": "our DFT code", "known_error": "In our tests on 61 crystals, our DFT code and VASP agreed within 0.05 eV on a centre and 1 point on a share nine times in ten, but another choice of orbitals often changes a share by 10 to 60% of itself, and typically moves a centre by 0.1 eV, or by 0.3 for an early metal's d and 0.7 for a metal's p."}, "notes": ["Our DFT code projects the states on free atoms' orbitals, made orthogonal by Löwdin's method, and our own script averages over energy, so counts and shares are approximate.", "A shell's centre is the mean energy of the middle 80% of its filled states, over all its element's atoms, and its marks are the means around their 10% and 90% points. Its count includes its share of the bonds, so a formally empty shell has one too.", "Energies are from the Fermi level, and states are counted down to −12 eV, or −17 for La 5d, Ga 4s and Ga 4p. A shell may have gaps between its marks, so its centre is a mean and needn't be a level. Weight in a distant band can pull a mark far out, and the centre too.", "Densities of states are of both spins, and are converged to about 5%, except beside narrow peaks and in dips. Those at the Fermi level are averaged over about 0.1 eV, so beside a steep edge they take in its tail.", "The rest of the states lies in shells that aren't named, such as most elements' outer s, or in no orbital, as between the atoms. Most metals' empty p shells aren't projected on, so their neighbours' counts and shares take in part of that weight.", "The d shell of La is wide enough to take in part of the neighbours' states, so its weight in the filled states and at the Fermi level can be too high.", "The f shell of La is empty in the free atom, so its count is mixed in from other states, and its weight in the filled states and at the Fermi level depends much on the projection."], "values": {"filled_shells": {"La 5d": {"electrons_per_atom": 2.3, "centre_eV": -1.83, "lower_mark_eV": -4.1, "upper_mark_eV": -0.3}, "La 4f": {"electrons_per_atom": 0.2, "centre_eV": -1.41, "lower_mark_eV": -2.8, "upper_mark_eV": -0.2}, "Ni 3d": {"electrons_per_atom": 8.9, "centre_eV": -1.78, "lower_mark_eV": -2.4, "upper_mark_eV": -1.1}, "Ga 4s": {"electrons_per_atom": 1.2, "centre_eV": -6.25, "lower_mark_eV": -6.8, "upper_mark_eV": -3.7}, "Ga 4p": {"electrons_per_atom": 2.1, "centre_eV": -1.77, "lower_mark_eV": -3.4, "upper_mark_eV": -0.4}}, "states_at_the_fermi_level_per_eV_per_atom": 0.76, "mean_states_per_eV_per_atom_in_ranges_from_the_fermi_level": {"−1.5 to 0 eV": 1.15, "−0.3 to 0 eV": 0.73, "0 to 0.3 eV": 0.74, "0 to 1.5 eV": 1.11}, "shares_at_the_fermi_level_percent": {"La 5d": 55, "Ni 3d": 15, "Ga 4p": 8, "La 4f": 6, "the rest": 15}, "states_at_the_fermi_level_per_eV_per_atom_of_its_element": {"La 5d": 0.84, "La 4f": 0.087, "Ni 3d": 0.31, "Ga 4s": 0.015, "Ga 4p": 0.48}}, "structure": {"cell": {"a": 3.891, "b": 4.477, "c": 11.124}, "sites": [["La", "1a", 0, 0, 0], ["La", "1b", 0, 0.5, 0.2907], ["La", "1c", 0.5, 0, 0.512], ["La", "1d", 0.5, 0.5, 0.763], ["Ni", "1a", 0, 0, 0.7026], ["Ni", "1b", 0, 0.5, 0.569], ["Ni", "1c", 0.5, 0, 0.1975], ["Ga", "1d", 0.5, 0.5, 0.0778]], "relaxed_in": "r²SCAN", "starting_structure": "a calculated one from the Alexandria database"}, "ground_state": {"method": "r²SCAN", "program": "our DFT code", "energy_above_hull_meV_per_atom": 34, "magnetic_order": "none"}, "notes_on_the_results": {"notes": ["Within 1.5 eV of the Fermi level the density of states, per eV and atom and averaged over about 0.1 eV, is highest (2.73) at the lower end of that range. Within 1.5 eV of the Fermi level it is lowest (0.65) at −0.75 eV.", "The remaining notes are on the crystal's structure and ground state.", "Started from a learned potential's guess instead, DFT relaxes the crystal into another form, with space group Pmm2 and 23.83 Å³ per atom, which is 12 meV per atom lower, and which the energy above the hull doesn't count."]}, "run_times": {"this_property": ["Our DFT code, r²SCAN single point with density of states (8 atoms, 288 k-points, 1,530-point k-mesh for the density of states): 71 s on 16 vCPUs (AMD EPYC)."]}}